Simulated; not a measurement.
{"property": "capture of carriers at a defect's level", "host": "monoclinic HfO₂", "formula": "HfO2", "space_group": "P2_1/c", "defect": "Sn on a site of Hf next to an interstitial N", "symbol": "Sn_Hf–N_i", "level": "(-1/-2)", "method": "Every value is calculated by DFT, and not measured, in our plane-wave PAW DFT code. Each is under its method's name: the screened hybrid HSE06; DD-r²SCAN, which is r²SCAN with a share of 1/ε∞ = 0.22 of unscreened exact exchange; the middle-range hybrid HISS; or plain r²SCAN, whose gap is too narrow. The cell has 144 sites, on r²SCAN's lattice, with one mean-value k-point and smooth cutoffs centred on 510 eV (HSE06 and HISS) and 540 eV (DD-r²SCAN and r²SCAN). Each charge's start came from a search of many sites, shapes and spins in r²SCAN and HSE06, on an earlier build. HSE06 relaxed those starts. To find two states that a downhill path joins, one charge's structure is then given the other charge and relaxed. Each method relaxed both states at those spins, and followed each along the line through the minima, with closed shells kept unpolarised. Lower electronic states were searched for at both minima's structures, and not at the other points. The points take a looser SCF tolerance than the default, which moved a test's energy by under 0.2 meV. Where the carrier leaves its orbital on the defect, the difference of the two curves is extended as a straight line. Levels have Kumagai and Oba's correction (Phys. Rev. B 89, 195205), and count from that method's own band edges. The ions beyond the cell are added, as a second vibration that a point charge displaces, to the relaxation energies, Huang–Rhys factors, light, barriers and cross-sections. Cross-sections follow Alkauskas, Yan and Van de Walle (Phys. Rev. B 90, 075202), on each method's anharmonic curves. All take HSE06's electron–phonon coupling with the bands within 26 meV of the edge, uncorrected for the cell's charge, and a point charge's Sommerfeld factor at HSE06's harmonic mean mass. That analysis is by our own code. There is no spin–orbit coupling, dispersion term, vibrational entropy or narrowing of the gap by vibrations.", "lab_check": {"result": "This kind missed most of the marks that were set before it was compared with measurements. Only its levels passed. The figures are HSE06's, mostly for Si, Ge and GaN, and no gate oxide or silicon nitride was checked.", "levels": "Passed in HSE06 and DD-r²SCAN, and missed in the other two. 55 of 57 were found, and missed by 0.13 eV on average (10% of the gap), and by up to 0.67. DD-r²SCAN's missed by 0.13, HISS's by 0.18 and r²SCAN's by 0.28. Differences within a host missed by 0.14 eV, which is 90% of their mean size, though those over 0.2 eV had the right sign in 93% of pairs. The only three in oxides (Ga₂O₃ and ZnO) were all about 0.4 eV too shallow (34 to 71% of their depth). HSE06's gaps of GaN and AlN are 8% too narrow, and the other hybrids' 5 to 16% too wide. Oxides' gaps may be further off.", "relaxation_energies": "Missed. 20 were too large by 0.17 eV on average (53% of the measured mean), as an offset and not a factor, and the other hybrids' were larger still. In GaN about 0.07 eV of that comes from how the measured ones are defined. Changes within a host were good to 28%, and those over 0.1 eV had the right sign in 96% of pairs. Ten phonon energies were 37% too low, largely as they leave out the ions beyond the cell.", "light": "Missed. All 16 energies were too low, by 0.45 eV on average (17%; DD-r²SCAN's missed by 12% and HISS's by 11%) and by up to 1.3 in ZnO, though changes over 0.2 eV within a host all had the right sign. Ten widths in GaN were within 11% on average, but their order was unreliable.", "cross_sections": "Missed badly. 30 of 44 got a value. The 16 that release under three times their relaxation energy were off by a median factor of 10, and by up to 10⁵. The other 14 were off by a median factor of about 6,000, and by up to 10¹⁰ or more, nearly all too low, as were all 7 at attractive centres.", "barriers": "Missed. The cross-sections' own had a value for only 11, which missed by 0.02 eV on average, or as much as their size. Of the 16 classical barriers on the curves, 8 were under 0.1 eV, and the rest were 0.12 to 2.3 eV. So a high barrier or a small cross-section here doesn't show that the real capture is slow."}, "known_error": "A random sample, of 69 levels of 25 defects, was repeated in HSE06 in a cell about twice as large, at one k-point. In gaps over 2 eV the levels moved by 0.3% of the gap on average, the relaxation energies by 1.5% of their mean and the barriers by 5% of theirs. In narrower gaps those were 1.3%, 7% and 27%, the last mostly in a few cases. Cross-sections typically moved under twofold, but at worst by over 10⁵ (in Ge). By the later, fuller set of those repeats, about one in nine distances between the minima, and one in seven Huang–Rhys factors, moved by 10% or more. Searching 26 crossings in all coordinates changed their barriers by about 20% of their mean, and lowered 5 by over 0.1 eV. In a small cell, VASP's HSE06 repeated 172 sums of the two relaxation energies to 0.3% of their mean in the wider gaps, and to 0.5% in the narrower. In one more it ended in another electronic state, and was 55% higher. A barrier that rests on an extended curve is rough. Searching 61 defects again, with three times the random moves, found a lower state at 7 of their 183 stable charges (4%).", "definitions": "Q is the mass-weighted distance along the straight line from the higher charge's minimum (x = 0) to the lower's (x = 1). A charge's relaxation energy is its energy at the other's structure above its own minimum. Its phonon energy is from the cell's curvature along Q about that minimum, and its Huang–Rhys factor counts the phonons in its relaxation. A barrier on the curves is the least classical energy at which the two states meet, with the carrier at its band's edge. Tunnelling or a crossing off the line can make a real activation energy far lower, and a repulsive centre's field adds to it. Marcus's is (released − λ)²/4λ, for the mean relaxation energy λ, where the two are within twofold. A capture is inverted if it releases more than the final charge's relaxation energy. Light's energies are vertical ones, between the level and that band's edge. They're given where they lie in the gap and both charges keep the carrier on the defect, and don't show that it glows. A width is at half height, for a Gaussian. It takes one vibration along the line for all those in the cell, and so is narrower than they would give wherever soft and stiff ones both take part. A cross-section is for direct capture by many phonons alone, into one final structure, and is the coefficient over √(3kT/m), with the density-of-states mass. It leaves out capture through excited or hydrogen-like states, other vibrations, Auger capture and light, so a real one can be far larger. The carrier is taken to be in its band, though many oxides trap holes by themselves. A host's atom between the sites, with an empty site beside it, has sometimes just swung aside by about 1 Å, with its bonds whole. A small v is a vacancy.", "notes_with_values_in_HSE06_unless_they_name_another_method": ["In this host HSE06 traps a hole with no defect, about 0.11 eV from its band's edge. So a defect binds one only by as much as its level is deeper than that.", "Some of these results are doubtful; see the notes after them."], "band_gap_eV": {"HSE06": 5.72, "DD-r²SCAN": 6.58, "HISS": 6.58, "r²SCAN": 4.59}, "level_above_valence_band_eV": {"HSE06": 5.07, "DD-r²SCAN": 5.63, "HISS": 5.84, "r²SCAN": 4.29}, "distance_between_the_minima_u½Å": {"HSE06": 2.07, "DD-r²SCAN": 2.21, "HISS": 2.26, "r²SCAN": 1.92}, "longest_move_of_an_atom_Å": {"HSE06": 0.22, "DD-r²SCAN": 0.22, "HISS": 0.24, "r²SCAN": 0.2}, "part_of_each_relaxation_energy_from_ions_beyond_the_cell_eV": 0.28, "states": [{"charge": -1, "net_spin_μB": 0, "structure_in_HSE06": "One O lies between the sites, with 1 N at 1.43 Å, 4 Hf at 2.10 to 2.89 Å and 6 O at 2.33 to 2.68 Å. One Sn lies on a 7-fold site of Hf, with 1 N at 2.05 Å and 6 O at 2.07 to 2.29 Å. One N lies on a 3-fold site of O, with 1 O at 1.43 Å, 1 Sn at 2.05 Å and 2 Hf at 2.12 to 2.22 Å.", "relaxation_energy_eV": {"HSE06": 1.3, "DD-r²SCAN": 1.42, "HISS": 1.5, "r²SCAN": 1.17}, "phonon_energy_meV": {"HSE06": 49, "DD-r²SCAN": 49, "HISS": 50, "r²SCAN": 49}, "Huang_Rhys_factor": {"HSE06": 24.0, "DD-r²SCAN": 26.0, "HISS": 28.0, "r²SCAN": 21.0}}, {"charge": -2, "net_spin_μB": 1, "structure_in_HSE06": "One O lies between the sites, with 1 N at 1.43 Å, 4 Hf at 2.10 to 2.88 Å and 5 O at 2.33 to 2.53 Å. One Sn lies on a 7-fold site of Hf, with 1 N at 2.07 Å and 6 O at 2.11 to 2.49 Å. One N lies on a 3-fold site of O, with 1 O at 1.43 Å, 1 Sn at 2.07 Å and 2 Hf at 2.10 to 2.18 Å.", "relaxation_is_a_rough_one_from_an_extended_curve_in": "HSE06, DD-r²SCAN, HISS and r²SCAN", "relaxation_energy_eV": {"HSE06": 1.05, "DD-r²SCAN": 1.13, "HISS": 1.22, "r²SCAN": 0.94}, "phonon_energy_meV": {"HSE06": 40, "DD-r²SCAN": 39, "HISS": 40, "r²SCAN": 38}, "Huang_Rhys_factor": {"HSE06": 23.0, "DD-r²SCAN": 25.0, "HISS": 27.0, "r²SCAN": 21.0}}], "electron_capture": {"reaction": "Sn_Hf–N_i(-1) + e⁻ → Sn_Hf–N_i(-2)", "centre": "repulsive", "energy_released_eV": {"HSE06": 0.65, "DD-r²SCAN": 0.95, "HISS": 0.74, "r²SCAN": 0.29}, "barrier_rests_on_an_extended_curve_in": "HSE06, DD-r²SCAN, HISS and r²SCAN", "barrier_on_the_curves_eV": {"HSE06": 0.05, "DD-r²SCAN": 0.01, "HISS": 0.06}, "Marcus's_barrier_eV": {"HSE06": 0.06, "DD-r²SCAN": 0.02, "HISS": 0.07, "r²SCAN": 0.14}, "absorbed_light_that_frees_the_carrier_eV": {"HSE06": 1.95, "DD-r²SCAN": 2.37, "HISS": 2.24, "r²SCAN": 1.46}, "direct_multiphonon_cross_section_at_300_K_cm²": {"HSE06": 9.2e-17, "DD-r²SCAN": 3.9e-16, "HISS": 7.1e-17, "r²SCAN": 4.5e-18}, "its_range_among_the_hybrids_in_decades": 0.7, "in_HSE06": {"coupling_eV_per_u½Å": 0.067, "coupling_taken_at": "Sn_Hf–N_i(-2)", "Sommerfeld_factor_at_300_K": 0.009, "coefficient_at_300_K_cm³_per_s": 8.6e-10, "cross_section_cm²": {"150 K": 1.9e-17, "450 K": 2e-16}, "its_activation_energy_near_300_K_eV": 0.05}}, "hole_capture": {"reaction": "Sn_Hf–N_i(-2) + h⁺ → Sn_Hf–N_i(-1)", "centre": "attractive", "energy_released_eV": {"HSE06": 5.07, "DD-r²SCAN": 5.63, "HISS": 5.84, "r²SCAN": 4.29}, "barrier_on_the_curves_eV": {"HSE06": "over 2.5", "DD-r²SCAN": "over 2.5", "HISS": "over 2.5"}, "Marcus's_barrier_eV": {"HSE06": "over 2.5", "DD-r²SCAN": "over 2.5", "HISS": "over 2.5", "r²SCAN": 2.49}, "emitted_light_eV": {"HSE06": 3.77, "DD-r²SCAN": 4.21, "HISS": 4.34, "r²SCAN": 3.13}, "its_width_at_0_K_eV": {"HSE06": 0.61, "DD-r²SCAN": 0.62, "HISS": 0.63, "r²SCAN": 0.59}, "doubts_on_the_cross_section": "In HSE06 the capture releases over three times its relaxation energy, where one vibration gives far too little, and other routes usually take over. An attractive centre often captures much faster through its hydrogen-like states.", "direct_multiphonon_cross_section_at_300_K_cm²": {"HSE06": "under 1e-24", "DD-r²SCAN": "under 1e-24", "HISS": "under 1e-24", "r²SCAN": "under 1e-24"}, "in_HSE06": {"coupling_eV_per_u½Å": 0.014, "coupling_taken_at": "Sn_Hf–N_i(-2)", "Sommerfeld_factor_at_300_K": 30.0}}, "agreement_between_methods": {"the_level_lies": {"in the gap's upper half": "HSE06, DD-r²SCAN, HISS and r²SCAN"}, "the_lower_barrier_on_the_curves_is": {"the electron's": "HSE06, DD-r²SCAN, HISS and r²SCAN"}, "the_electron's_capture_is": {"not inverted": "HSE06, DD-r²SCAN, HISS and r²SCAN"}, "the_hole's_capture_is": {"inverted": "HSE06, DD-r²SCAN, HISS and r²SCAN"}, "range_of_λ_among_the_hybrids_as_percent_of_its_mean": 14}, "atoms_in_HSE06": {"orbital_that_takes_the_carrier": "By Löwdin's projections at x = 0.5 and one k-point, which can make like atoms differ, it has 44% on Sn1 (mostly s) and 6% on N1 (mostly p), and 4% on the half of the atoms that is furthest from the defect.", "bonds_and_near_distances_that_change_most_Å_from_-1_to_-2": ["O3–Sn1 2.096 → 2.339", "O7–Sn1 2.290 → 2.488", "O4–Sn1 2.161 → 2.358", "O6–Sn1 2.220 → 2.352", "Hf6–O4 2.291 → 2.159", "Hf4–O3 2.288 → 2.200"], "columns": "atom | place at x = 0, in Å from the defect's middle | move to x = 1, in Å | moments at x = 0 and 1, in μB | Bader charges likewise", "nearest_atoms": ["N1 | 0.25 -0.53 0.36 | 0.06 -0.04 0.05 | 0.00 0.09 | -0.94 -0.95", "O1 | 1.25 0.00 -0.52 | 0.03 -0.02 0.03 | 0.00 0.01 | -0.90 -0.91", "Sn1 | -1.50 0.52 0.15 | 0.06 0.00 0.03 | 0.00 0.39 | 2.54 2.01", "O2 | -0.40 2.12 -0.54 | 0.04 0.05 -0.03 | 0.00 0.05 | -1.34 -1.34", "O3 | -3.03 1.61 1.08 | -0.13 0.11 0.13 | 0.00 0.07 | -1.39 -1.40", "Hf1 | 1.48 -2.08 -0.39 | 0.01 -0.02 -0.01 | 0.00 0.01 | 2.70 2.69", "O4 | -2.15 -0.94 -1.30 | -0.03 -0.12 -0.11 | 0.00 0.06 | -1.39 -1.39", "O5 | -0.75 1.16 2.10 | 0.01 0.01 0.05 | 0.00 0.02 | -1.36 -1.36", "Hf2 | 1.00 0.09 2.36 | 0.00 -0.01 0.02 | 0.00 0.01 | 2.73 2.72", "O6 | -2.55 -1.05 1.32 | -0.08 -0.07 0.05 | 0.00 0.04 | -1.39 -1.39", "O7 | -2.64 1.56 -1.53 | -0.07 0.09 -0.10 | 0.00 0.05 | -1.40 -1.39", "O8 | 2.57 1.61 -1.55 | -0.01 0.00 0.00 | 0.00 0.00 | -1.39 -1.39", "O9 | 3.18 -1.03 -1.36 | 0.01 0.00 -0.01 | 0.00 0.00 | -1.39 -1.39", "Hf3 | 1.83 0.06 -2.84 | 0.00 0.00 0.00 | 0.00 0.00 | 2.77 2.77", "Hf4 | -1.90 2.67 2.76 | -0.03 0.00 0.01 | 0.00 0.01 | 2.76 2.75", "Hf5 | -4.12 0.06 2.31 | 0.01 0.01 0.00 | 0.00 0.01 | 2.77 2.76", "Hf6 | -1.02 -2.54 -2.50 | -0.02 0.01 -0.01 | 0.00 0.01 | 2.76 2.76"]}, "curves_in_HSE06": {"columns": "x | Q in u½Å | the cell's energy in eV above its own minimum, of Sn_Hf–N_i(-1) | of Sn_Hf–N_i(-2). Brackets mark a point that the curve leaves out, as one charge's electrons are changing their state there or before it, and a dash one that wasn't obtained.", "points": ["-1.24 | -2.56 | 2.639 | –", "-0.95 | -1.97 | 1.433 | –", "-0.66 | -1.36 | 0.629 | –", "-0.35 | -0.72 | 0.165 | (1.066)", "0.00 | 0.00 | 0.000 | (0.710)", "0.25 | 0.52 | 0.074 | 0.431", "0.50 | 1.03 | 0.280 | 0.199", "0.75 | 1.55 | 0.601 | 0.051", "1.00 | 2.07 | 1.021 | 0.000", "1.42 | 2.93 | 1.909 | 0.141", "1.86 | 3.85 | 3.082 | 0.593", "2.33 | 4.83 | 4.539 | 1.390", "2.84 | 5.88 | 6.329 | 2.591"]}, "host_crystal": {"primitive_cell_Å": ["5.1136 0.0000 -0.0068", "0.0000 5.1816 0.0000", "-0.8647 0.0000 5.2237"], "supercell_matrix": [[-1, 2, -1], [1, 2, 1], [2, -1, -1]], "nearest_image_Å": 12.4, "means_over_directions_in_r²SCAN": {"optical_permittivity": 4.55, "static_permittivity": 17.6, "mean_longitudinal_optical_phonon_meV": 83}, "masses_of_one_band_and_valley_in_HSE06": {"electron": {"density_of_states": 1.6, "harmonic_mean": 1.3}, "hole": {"density_of_states": 3.1, "harmonic_mean": 2.7}}}, "notes_on_the_results": {"notes_with_values_in_HSE06_unless_they_name_another_method": ["This Sn_Hf–N_i(-2) lies 0.47 eV above the lowest that was found at that charge, and so is metastable. The level between the two charges' lowest states is at 4.60 eV from the valence band's edge.", "Sn_Hf–N_i(-2) is never the lowest charge (a negative U), by at least 0.75 eV: -1 and -3 are equal at 3.85 eV from the valence band's edge."]}, "run_times": ["HSE06 relaxation and search for lower electronic states in our DFT code, 4 runs (145 atoms): 31 to 39 s each on one H100.", "HSE06 in our DFT code: both charges' relaxations, the points of both curves, and the searches for lower electronic states (145 atoms): 209 s on one H100.", "HSE06 relaxation of the perfect supercell, and band edges in the primitive cell, in our DFT code (144 atoms): 19 s on one H200.", "HSE06 electron–phonon couplings with the band edges in our DFT code (145 atoms): 162 s on one H100.", "DD-r²SCAN in our DFT code: both charges' relaxations, the points of both curves, and the searches for lower electronic states (145 atoms): 282 s on one H100.", "DD-r²SCAN relaxation of the perfect supercell, and band edges in the primitive cell, in our DFT code (144 atoms): 17 s on one H200.", "HISS in our DFT code: both charges' relaxations, the points of both curves, and the searches for lower electronic states (145 atoms): 312 s on one H100.", "HISS relaxation of the perfect supercell, and band edges in the primitive cell, in our DFT code (144 atoms): 49 s on one H200.", "r²SCAN in our DFT code: both charges' relaxations, the points of both curves, and the searches for lower electronic states (145 atoms): 1,277 s on 32 vCPUs (AMD EPYC 9755).", "r²SCAN relaxation of the perfect supercell, and band edges in the primitive cell, in our DFT code (144 atoms): 20 s on 32 vCPUs (AMD EPYC)."]}